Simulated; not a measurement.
{"material": "amorphous SiO₂/largely crystalline HfO₂ with an oxide layer of 75% Ce and 25% Nb", "family": "dipole layers between amorphous silica and largely crystalline hafnia", "design": {"dopant": "Nb", "codopant": "Ce", "share": 75}, "added_cations_1e14_per_cm2": {"Ce": 5.44, "Nb": 1.81}, "method": "Learned potentials made this structure. NEP89 quenched the two films, and PET-MAD relaxed them, and then, with every mass set to 25 u, melted the middle of the stack at 5000 K, held it at 3200 K for 4.5 ps, cooled it to 1400 K in 9 ps and then to 100 K, and relaxed it. r²SCAN at 500 eV (PAW, Γ point, dipole correction) then relaxed it for up to 12 steps, towards 0.12 eV/Å. Atoms tagged 0 stayed where the potentials put them, and those tagged 2 moved as one body. The undoped stacks' and crystalline oxides' values were calculated beforehand in the DFT code, with the same PAW files. A threshold shift is the vacuum step of a blank, which is the same stack with a layer of HfO₂, less this stack's.", "check_against_measurements": "This method missed its check: for six elements, differences between mean shifts were 0.32 V off, where 0.25 was allowed and predicting no change gives 0.44. That supports a large change's direction, and not its size. The other quantities are unchecked. No measured shift was compared for Ce. No measured shift was compared for Nb.", "limits": "There is no silicon channel, gate metal or fixed charge, and the layer was put at the interface by hand. The potentials have no explicit long-range electrostatics. PET-MAD's energies favour large dipoles more than r²SCAN's do, so it probably exaggerates differences between layers. The slab's free faces can set its gap. The melt's height is fixed by an assumed volume for each oxide, which the added thickness mostly repeats.", "note": "This is one small glass. Its step scatters from glass to glass by 0.6 to 1.2 V, depending on the layer, so only the mean of many is a prediction. A state's shares are as the DFT code divides it among the atoms, and another division would give other shares.", "zero_of_the_shifts": "The blank only adds HfO₂ to HfO₂, which should shift nothing, yet its vacuum step lies 0.26 ± 0.05 V from that of the stack with no layer, for an unknown cause. So the zero of these shifts is unsure by about that much, and those from the blank were mostly more negative than the measured ones.", "threshold_shift_of_all_cells_V": {"mean": -0.548, "standard_error": 0.058, "cells": 121, "mean_from_the_stack_with_no_layer": -0.285}, "r2SCAN": {"vacuum_step_hafnia_less_silica_eV": -1.255, "slab_gap_eV": 1.237, "highest_filled_state_shares": {"Si": 0.0, "O": 0.95, "Hf": 0.05, "Ce": 0.01, "Nb": 0.0}, "lowest_empty_state_shares": {"Si": 0.0, "O": 0.04, "Hf": 0.0, "Ce": 0.96, "Nb": 0.0}, "threshold_shift_V": -0.767, "largest_force_left_eV_per_angstrom": 0.09, "dopants": {"Ce": {"effective_coordination_number": 5.16, "oxygen_bond_angstrom": 2.216, "share_of_its_oxygens_on_Si": 0.37, "share_of_its_oxygens_on_Hf": 0.56}, "Nb": {"effective_coordination_number": 4.85, "oxygen_bond_angstrom": 1.909, "share_of_its_oxygens_on_Si": 0.67, "share_of_its_oxygens_on_Hf": 0.0}}, "Si_O_Si_bridges": 38, "oxygens_on_one_Si": 20, "O_O_bonds": 0}, "structure_from_the_learned_potentials": {"cell_angstrom": [10.5, 10.5, 30.0], "elements": "Si O Si O Si O Si Si O O O Si O Si O O O Si O O O O Si O Si O O O O Si O O O O O O Si Si Si Si Si O O O O O Si O O O O O O O O O Si O O O Si Si O O O Si O Si O O Si Si O O Hf Hf O O Hf O Hf O O O O Hf Hf O Hf O Hf O O Hf O O O O O Hf O Hf O O O O Hf O O O O Hf O O Hf O O Hf Hf O O Hf O Hf Hf O Hf O O O Hf O O O Hf O O O O O O Hf Hf O Ce Nb Ce O O O O Ce O O Nb O Ce O Ce O O O O O O Ce O O O", "tags": "0101000011111101111111011001100100101110100001111000001000010100110100101212211221211221122211122111212111112212111122111222121212212212221212221111111111111111111111111", "positions_angstrom": [[3.743, 9.258, 7.57], [8.676, 1.268, 13.811], [0.996, 9.025, 6.729], [4.266, 1.269, 10.919], [5.669, 6.847, 7.736], [3.729, 0.395, 7.784], [1.188, 6.043, 6.409], [9.689, 3.949, 6.178], [8.075, 7.443, 11.19], [1.226, 8.635, 13.427], [8.748, 10.105, 16.174], [8.689, 0.918, 9.621], [1.578, 7.991, 10.871], [1.453, 3.876, 11.126], [6.398, 7.084, 9.161], [6.25, 5.453, 13.228], [0.921, 2.364, 11.132], [6.586, 4.407, 12.024], [0.377, 4.67, 10.204], [8.588, 9.889, 10.242], [5.347, 3.563, 11.404], [2.457, 1.099, 12.792], [3.985, 4.706, 6.531], [6.664, 1.015, 12.269], [2.244, 8.999, 16.592], [5.349, 4.508, 5.605], [6.988, 3.467, 7.439], [8.789, 1.829, 10.952], [0.07, 0.207, 12.258], [10.188, 5.199, 8.844], [9.614, 4.097, 7.805], [8.397, 9.076, 12.994], [8.946, 6.193, 9.128], [3.477, 3.138, 6.769], [4.84, 0.389, 13.908], [4.702, 2.614, 8.851], [1.342, 0.896, 11.59], [8.275, 6.05, 16.872], [4.315, 2.838, 10.411], [4.295, 1.884, 7.466], [8.044, 1.866, 12.42], [2.595, 9.152, 6.421], [4.532, 5.652, 7.781], [8.241, 4.316, 5.472], [0.747, 9.041, 8.339], [2.953, 3.727, 10.486], [2.439, 5.324, 13.686], [2.878, 6.678, 12.88], [8.314, 7.006, 18.244], [8.18, 1.117, 6.434], [0.695, 7.567, 6.062], [9.844, 1.242, 8.444], [0.072, 10.287, 6.24], [0.232, 5.026, 5.592], [1.794, 0.021, 10.293], [2.716, 5.594, 6.006], [6.854, 4.629, 6.287], [5.634, 1.477, 6.654], [7.288, 1.22, 8.845], [7.719, 3.432, 12.632], [9.772, 1.103, 6.792], [7.883, 9.035, 11.439], [5.046, 8.304, 7.234], [3.22, 8.6, 8.963], [7.196, 5.089, 10.698], [7.632, 6.45, 10.001], [6.85, 6.189, 6.797], [1.782, 9.027, 9.634], [0.929, 5.877, 8.02], [10.278, 2.436, 5.994], [2.31, 8.099, 12.359], [7.044, 1.832, 7.349], [4.553, 8.54, 20.944], [3.016, 3.012, 22.515], [5.193, 1.491, 18.782], [1.768, 6.504, 24.101], [5.871, 4.758, 24.525], [3.732, 4.38, 13.951], [0.721, 10.044, 20.451], [0.621, 4.755, 24.528], [1.768, 3.006, 24.101], [4.394, 1.468, 20.86], [8.266, 3.005, 22.515], [3.603, 2.002, 15.848], [2.636, 10.031, 17.804], [9.68, 8.254, 22.997], [7.018, 3.006, 24.102], [3.056, 6.233, 19.326], [2.839, 2.868, 20.489], [0.623, 8.255, 24.521], [4.43, 8.258, 22.997], [5.545, 10.008, 22.712], [8.625, 3.209, 19.73], [4.941, 5.348, 19.13], [6.794, 1.249, 20.241], [0.623, 1.256, 24.524], [8.265, 6.509, 22.514], [9.689, 0.86, 20.872], [5.402, 7.19, 18.759], [3.783, 8.34, 19.074], [3.064, 4.76, 24.473], [8.258, 6.823, 20.32], [0.294, 6.503, 22.712], [5.936, 3.418, 18.91], [1.962, 8.407, 20.142], [10.002, 8.076, 20.83], [6.238, 9.691, 20.59], [0.597, 6.25, 18.495], [0.296, 3.006, 22.711], [3.014, 10.006, 22.513], [10.481, 10.041, 18.596], [9.68, 4.754, 22.998], [6.852, 5.339, 20.33], [4.121, 4.973, 17.22], [2.204, 5.699, 17.16], [10.21, 2.246, 18.027], [8.315, 1.26, 24.473], [1.767, 10.005, 24.098], [9.356, 8.732, 17.45], [1.193, 0.939, 15.335], [4.352, 4.412, 20.868], [9.681, 1.257, 22.997], [5.872, 1.256, 24.526], [7.016, 6.507, 24.1], [6.936, 3.37, 20.666], [3.065, 8.256, 24.472], [1.222, 6.469, 20.416], [3.064, 1.258, 24.466], [2.95, 7.653, 17.132], [8.312, 4.758, 24.47], [4.43, 4.758, 22.998], [1.444, 4.321, 20.288], [8.316, 8.257, 24.473], [8.264, 10.008, 22.516], [10.251, 4.207, 18.825], [5.544, 3.007, 22.713], [3.015, 6.507, 22.514], [5.873, 8.259, 24.524], [6.394, 2.627, 14.977], [0.292, 10.005, 22.711], [6.331, 8.769, 14.977], [4.432, 1.256, 22.996], [7.018, 10.007, 24.102], [5.544, 6.508, 22.71], [5.213, 4.177, 15.416], [4.992, 10.471, 12.07], [6.87, 0.594, 15.279], [3.604, 9.115, 12.16], [3.069, 9.528, 15.29], [6.244, 9.166, 11.437], [7.953, 9.537, 18.916], [7.21, 7.276, 14.192], [6.591, 1.163, 17.329], [0.656, 8.789, 16.333], [2.976, 0.801, 14.623], [5.091, 9.964, 18.922], [10.216, 9.961, 14.172], [7.129, 8.128, 21.127], [8.634, 1.048, 18.881], [8.912, 7.22, 15.874], [1.857, 5.658, 15.173], [1.433, 3.899, 17.575], [1.708, 1.238, 20.024], [6.873, 5.75, 16.096], [3.482, 2.503, 18.571], [1.683, 1.644, 17.557], [1.473, 4.527, 12.614], [9.75, 5.388, 20.636], [9.085, 4.745, 17.276]]}, "structure_after_r2SCAN": {"cell_angstrom": [10.5, 10.5, 30.0], "elements": "Si O Si O Si O Si Si O O O Si O Si O O O Si O O O O Si O Si O O O O Si O O O O O O Si Si Si Si Si O O O O O Si O O O O O O O O O Si O O O Si Si O O O Si O Si O O Si Si O O Hf Hf O O Hf O Hf O O O O Hf Hf O Hf O Hf O O Hf O O O O O Hf O Hf O O O O Hf O O O O Hf O O Hf O O Hf Hf O O Hf O Hf Hf O Hf O O O Hf O O O Hf O O O O O O Hf Hf O Ce Nb Ce O O O O Ce O O Nb O Ce O Ce O O O O O O Ce O O O", "tags": "0101000011111101111111011001100100101110100001111000001000010100110100101212211221211221122211122111212111112212111122111222121212212212221212221111111111111111111111111", "positions_angstrom": [[3.743, 9.258, 7.57], [8.591, 1.223, 13.765], [0.996, 9.025, 6.729], [4.204, 1.188, 10.829], [5.669, 6.847, 7.736], [3.729, 0.395, 7.784], [1.188, 6.043, 6.409], [9.689, 3.949, 6.178], [7.989, 7.374, 11.208], [1.059, 8.48, 13.313], [8.509, 9.964, 16.006], [8.68, 0.87, 9.595], [1.51, 7.912, 10.786], [1.377, 3.79, 11.071], [6.398, 7.084, 9.161], [6.151, 5.421, 13.06], [0.804, 2.3, 10.981], [6.535, 4.333, 11.92], [0.345, 4.668, 10.197], [8.54, 9.816, 10.165], [5.286, 3.47, 11.388], [2.38, 1.156, 12.669], [3.985, 4.706, 6.531], [6.587, 0.927, 12.241], [2.008, 8.925, 16.359], [5.349, 4.508, 5.605], [6.988, 3.467, 7.439], [8.741, 1.746, 10.945], [0.016, 0.138, 12.196], [10.188, 5.199, 8.844], [9.614, 4.097, 7.805], [8.218, 9.092, 12.916], [8.946, 6.193, 9.128], [3.477, 3.138, 6.769], [4.697, 0.336, 13.778], [4.702, 2.614, 8.851], [1.252, 0.864, 11.508], [8.017, 5.966, 16.622], [4.252, 2.774, 10.388], [4.295, 1.884, 7.466], [7.955, 1.806, 12.378], [2.595, 9.152, 6.421], [4.532, 5.652, 7.781], [8.241, 4.316, 5.472], [0.747, 9.041, 8.339], [2.887, 3.643, 10.468], [2.305, 5.244, 13.586], [2.781, 6.573, 12.761], [8.029, 6.887, 17.994], [8.18, 1.117, 6.434], [0.695, 7.567, 6.062], [9.844, 1.242, 8.444], [0.072, 10.287, 6.24], [0.232, 5.026, 5.592], [1.77, -0.023, 10.259], [2.716, 5.594, 6.006], [6.854, 4.629, 6.287], [5.634, 1.477, 6.654], [7.288, 1.22, 8.845], [7.672, 3.386, 12.551], [9.772, 1.103, 6.792], [7.78, 8.989, 11.345], [5.046, 8.304, 7.234], [3.22, 8.6, 8.963], [7.145, 4.998, 10.584], [7.611, 6.392, 9.976], [6.85, 6.189, 6.797], [1.77, 8.99, 9.612], [0.929, 5.877, 8.02], [10.278, 2.436, 5.994], [2.2, 8.003, 12.284], [7.044, 1.832, 7.349], [4.248, 8.466, 20.66], [2.686, 2.913, 22.222], [4.856, 1.394, 18.516], [1.437, 6.405, 23.808], [5.54, 4.66, 24.232], [3.608, 4.325, 13.88], [0.436, 9.958, 20.216], [0.291, 4.656, 24.235], [1.438, 2.907, 23.808], [4.08, 1.395, 20.55], [7.935, 2.907, 22.223], [3.52, 1.903, 15.725], [2.379, 9.957, 17.574], [9.349, 8.155, 22.704], [6.687, 2.908, 23.809], [2.756, 6.156, 19.071], [2.511, 2.813, 20.212], [0.293, 8.156, 24.229], [4.1, 8.159, 22.704], [5.214, 9.909, 22.419], [8.302, 3.117, 19.458], [4.651, 5.276, 18.893], [6.478, 1.16, 19.966], [0.292, 1.158, 24.231], [7.934, 6.411, 22.222], [9.383, 0.776, 20.596], [5.125, 7.109, 18.492], [3.505, 8.266, 18.813], [2.734, 4.661, 24.18], [7.909, 6.732, 20.07], [-0.037, 6.404, 22.419], [5.622, 3.327, 18.608], [1.653, 8.324, 19.865], [9.684, 7.978, 20.546], [5.968, 9.589, 20.321], [0.278, 6.201, 18.23], [-0.035, 2.908, 22.418], [2.684, 9.907, 22.221], [10.202, 9.966, 18.362], [9.35, 4.656, 22.705], [6.531, 5.231, 20.066], [3.845, 4.895, 16.998], [1.921, 5.619, 16.986], [9.896, 2.165, 17.752], [7.984, 1.161, 24.18], [1.436, 9.906, 23.806], [9.107, 8.604, 17.3], [1.038, 0.878, 15.137], [4.035, 4.309, 20.592], [9.35, 1.158, 22.705], [5.542, 1.158, 24.234], [6.686, 6.408, 23.807], [6.61, 3.259, 20.39], [2.734, 8.158, 24.179], [0.895, 6.406, 20.166], [2.734, 1.16, 24.174], [2.688, 7.568, 16.88], [7.981, 4.659, 24.177], [4.1, 4.659, 22.705], [1.124, 4.259, 19.999], [7.985, 8.158, 24.18], [7.934, 9.909, 22.223], [9.917, 4.125, 18.571], [5.214, 2.908, 22.42], [2.685, 6.408, 22.222], [5.543, 8.161, 24.231], [6.249, 2.556, 14.73], [-0.039, 9.907, 22.419], [6.1, 8.726, 14.74], [4.102, 1.158, 22.703], [6.688, 9.908, 23.81], [5.213, 6.41, 22.417], [5.05, 4.026, 15.36], [4.889, 10.377, 11.96], [6.72, 0.518, 15.066], [3.48, 9.049, 12.112], [2.856, 9.454, 15.071], [6.142, 9.115, 11.266], [7.683, 9.38, 18.723], [7.015, 7.221, 13.999], [6.354, 1.109, 17.094], [0.417, 8.731, 16.125], [2.849, 0.756, 14.479], [4.836, 9.872, 18.636], [10.071, 9.846, 14.075], [6.778, 8.005, 20.909], [8.332, 0.952, 18.625], [8.697, 7.117, 15.641], [1.628, 5.601, 15.006], [1.118, 3.82, 17.328], [1.384, 1.171, 19.761], [6.602, 5.714, 15.867], [3.154, 2.434, 18.305], [1.359, 1.562, 17.336], [1.349, 4.394, 12.568], [9.418, 5.296, 20.352], [8.778, 4.629, 16.992]]}, "run_times": ["melt and quench of 2 cells with the learned potential PET-MAD, 64 runs (169 atoms): 2,095 to 5,695 s each on 4 vCPUs (AMD EPYC, Intel Xeon).", "r²SCAN relaxation, 127 runs (169 atoms): 546 to 6,864 s each on 16 vCPUs (AMD EPYC, Intel Xeon).", "HSE06 single point, 4 runs (169 atoms): 672 to 1,962 s each on 16 vCPUs (AMD EPYC, Intel Xeon).", "r²SCAN relaxation, with no result as it passed its time limit: 21,604 s on 16 vCPUs (Intel Xeon)."]}